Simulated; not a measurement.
{"formula": "Sr3Cr2HfO9", "space_group": "C2", "property": "band gap", "method": {"name": "HSE06, without phonons or spin–orbit coupling, but for the values that name the coupling", "program": "dft", "known_error": "In our tests on 44 magnetic insulators of 3d metals, HSE06 missed the measured gap, mostly an edge of absorption, by 0.7 eV on average, and was usually too wide."}, "notes": ["Whether the gap is direct is judged in the zone of the magnetic cell, which is twice as large as the crystal's primitive cell and folds its bands.", "That is with the moments along c, and is only an estimate, since a magnet's band edges may be other states in the two methods.", "The remaining notes are on the crystal's structure and ground state.", "r²SCAN+U can choose the wrong magnetic order, or give one to a crystal that really has none.", "With a U, an order of the d orbitals can distort a crystal far more than it really does."], "structure": {"cell": {"a": 9.531, "b": 5.564, "c": 6.796, "beta": 90.85}, "sites": [["Sr", "2a", 0, 0, 0], ["Sr", "4c", 0.1678, 0.4987, 0.676], ["Cr", "4c", 0.1651, 0.4965, 0.159], ["Hf", "2b", 0, 0.9991, 0.5], ["O", "2a", 0, 0.5066, 0], ["O", "4c", 0.0831, 0.2533, 0.3213], ["O", "4c", 0.0843, 0.7372, 0.3237], ["O", "4c", 0.1772, 0.0004, 0.6743], ["O", "4c", 0.2483, 0.2617, 0.0014]], "relaxed_in": "r²SCAN+U (U = 1 eV on Cr)", "starting_structure": "a calculated one from the Alexandria database"}, "values": {"band_gap_eV": 2.43, "gap_type": "direct", "least_direct_gap_eV": 2.43, "band_gap_with_spin_orbit_eV": 2.43, "sizes_of_the_largest_moments_within_atomic_spheres_μB": {"Cr": 1.65}}, "ground_state": {"method": "r²SCAN+U", "program": "dft", "energy_above_hull_meV_per_atom": 33, "band_gap_eV": 0.79, "band_gap_with_spin_orbit_eV": 0.78, "magnetic_order": "antiferromagnetic"}, "notes_on_the_results": {"notes": ["Spin–orbit coupling doesn't change the gap in r²SCAN+U on this structure, and so is taken not to change HSE06's.", "The remaining notes are on the crystal's structure and ground state.", "The crystal's relaxation began in space group P-3m1 with 15 atoms in the primitive cell, and didn't keep that symmetry."]}, "run_times": {"this_property": ["HSE06 single point with band energies (30 atoms, 24 k-points, bands at 8 k-points, spin-polarised): 3.8 min on 16 vCPUs (AMD EPYC)."]}}